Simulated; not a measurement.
{"property": "capture of carriers at a defect's level", "host": "wurtzite AlN", "formula": "AlN", "space_group": "P6_3mc", "defect": "Hf on a site of Al next to a vacancy of N", "symbol": "Hf_Al–v_N", "level": "(+1/0)", "series": ["Capture at the levels of Hf_Al–v_N in wurtzite AlN", "Capture at the (+1/0) level of Hf_Al in wurtzite AlN, alone and with a neighbouring defect", "Capture at the (+1/0) level of v_N in wurtzite AlN, alone and with a neighbouring defect"], "method": "Every value is calculated by DFT, and not measured, in our plane-wave PAW DFT code. Each is under its method's name: the screened hybrid HSE06; DD-r²SCAN, which is r²SCAN with a share of 1/ε∞ = 0.236 of unscreened exact exchange; the middle-range hybrid HISS; or plain r²SCAN, whose gap is too narrow. The cell has 160 sites, on r²SCAN's lattice, with one mean-value k-point and smooth cutoffs centred on 480 eV (HSE06 and HISS) and 510 eV (DD-r²SCAN and r²SCAN). Each charge's start came from a search of many sites, shapes and spins in r²SCAN and HSE06, on an earlier build. HSE06 relaxed those starts. To find two states that a downhill path joins, one charge's structure is then given the other charge and relaxed. Each method relaxed both states at those spins, and followed each along the line through the minima, with closed shells kept unpolarised. Lower electronic states were searched for at both minima's structures, and not at the other points. The points take a looser SCF tolerance than the default, which moved a test's energy by under 0.2 meV. Where the carrier leaves its orbital on the defect, the difference of the two curves is extended as a straight line. Levels have Kumagai and Oba's correction (Phys. Rev. B 89, 195205), and count from that method's own band edges. The ions beyond the cell are added, as a second vibration that a point charge displaces, to the relaxation energies, Huang–Rhys factors, light, barriers and cross-sections. Cross-sections follow Alkauskas, Yan and Van de Walle (Phys. Rev. B 90, 075202), on each method's anharmonic curves. All take HSE06's electron–phonon coupling with the bands within 26 meV of the edge, uncorrected for the cell's charge, and a point charge's Sommerfeld factor at HSE06's harmonic mean mass. That analysis is by our own code. There is no spin–orbit coupling, dispersion term, vibrational entropy or narrowing of the gap by vibrations.", "lab_check": {"result": "This kind missed most of the marks that were set before it was compared with measurements. Only its levels passed. The figures are HSE06's, mostly for Si, Ge and GaN, and no gate oxide or silicon nitride was checked.", "levels": "Passed in HSE06 and DD-r²SCAN, and missed in the other two. 55 of 57 were found, and missed by 0.13 eV on average (10% of the gap), and by up to 0.67. DD-r²SCAN's missed by 0.13, HISS's by 0.18 and r²SCAN's by 0.28. Differences within a host missed by 0.14 eV, which is 90% of their mean size, though those over 0.2 eV had the right sign in 93% of pairs. The only three in oxides (Ga₂O₃ and ZnO) were all about 0.4 eV too shallow (34 to 71% of their depth). HSE06's gaps of GaN and AlN are 8% too narrow, and the other hybrids' 5 to 16% too wide. Oxides' gaps may be further off.", "relaxation_energies": "Missed. 20 were too large by 0.17 eV on average (53% of the measured mean), as an offset and not a factor, and the other hybrids' were larger still. In GaN about 0.07 eV of that comes from how the measured ones are defined. Changes within a host were good to 28%, and those over 0.1 eV had the right sign in 96% of pairs. Ten phonon energies were 37% too low, largely as they leave out the ions beyond the cell.", "light": "Missed. All 16 energies were too low, by 0.45 eV on average (17%; DD-r²SCAN's missed by 12% and HISS's by 11%) and by up to 1.3 in ZnO, though changes over 0.2 eV within a host all had the right sign. Ten widths in GaN were within 11% on average, but their order was unreliable.", "cross_sections": "Missed badly. 30 of 44 got a value. The 16 that release under three times their relaxation energy were off by a median factor of 10, and by up to 10⁵. The other 14 were off by a median factor of about 6,000, and by up to 10¹⁰ or more, nearly all too low, as were all 7 at attractive centres.", "barriers": "Missed. The cross-sections' own had a value for only 11, which missed by 0.02 eV on average, or as much as their size. Of the 16 classical barriers on the curves, 8 were under 0.1 eV, and the rest were 0.12 to 2.3 eV. So a high barrier or a small cross-section here doesn't show that the real capture is slow."}, "known_error": "A random sample, of 69 levels of 25 defects, was repeated in HSE06 in a cell about twice as large, at one k-point. In gaps over 2 eV the levels moved by 0.3% of the gap on average, the relaxation energies by 1.5% of their mean and the barriers by 5% of theirs. In narrower gaps those were 1.3%, 7% and 27%, the last mostly in a few cases. Cross-sections typically moved under twofold, but at worst by over 10⁵ (in Ge). By the later, fuller set of those repeats, about one in nine distances between the minima, and one in seven Huang–Rhys factors, moved by 10% or more. Searching 26 crossings in all coordinates changed their barriers by about 20% of their mean, and lowered 5 by over 0.1 eV. In a small cell, VASP's HSE06 repeated 172 sums of the two relaxation energies to 0.3% of their mean in the wider gaps, and to 0.5% in the narrower. In one more it ended in another electronic state, and was 55% higher. A barrier that rests on an extended curve is rough. Searching 61 defects again, with three times the random moves, found a lower state at 7 of their 183 stable charges (4%).", "definitions": "Q is the mass-weighted distance along the straight line from the higher charge's minimum (x = 0) to the lower's (x = 1). A charge's relaxation energy is its energy at the other's structure above its own minimum. Its phonon energy is from the cell's curvature along Q about that minimum, and its Huang–Rhys factor counts the phonons in its relaxation. A barrier on the curves is the least classical energy at which the two states meet, with the carrier at its band's edge. Tunnelling or a crossing off the line can make a real activation energy far lower, and a repulsive centre's field adds to it. Marcus's is (released − λ)²/4λ, for the mean relaxation energy λ, where the two are within twofold. A capture is inverted if it releases more than the final charge's relaxation energy. Light's energies are vertical ones, between the level and that band's edge. They're given where they lie in the gap and both charges keep the carrier on the defect, and don't show that it glows. A width is at half height, for a Gaussian. It takes one vibration along the line for all those in the cell, and so is narrower than they would give wherever soft and stiff ones both take part. A cross-section is for direct capture by many phonons alone, into one final structure, and is the coefficient over √(3kT/m), with the density-of-states mass. It leaves out capture through excited or hydrogen-like states, other vibrations, Auger capture and light, so a real one can be far larger. The carrier is taken to be in its band, though many oxides trap holes by themselves. A host's atom between the sites, with an empty site beside it, has sometimes just swung aside by about 1 Å, with its bonds whole. A small v is a vacancy.", "band_gap_eV": {"HSE06": 5.59, "DD-r²SCAN": 6.65, "HISS": 6.62, "r²SCAN": 4.91}, "level_above_valence_band_eV": {"HSE06": 3.35, "DD-r²SCAN": 3.81, "HISS": 3.85, "r²SCAN": 2.75}, "distance_between_the_minima_u½Å": {"HSE06": 1.49, "DD-r²SCAN": 1.51, "HISS": 1.51, "r²SCAN": 1.49}, "longest_move_of_an_atom_Å": {"HSE06": 0.1, "DD-r²SCAN": 0.09, "HISS": 0.09, "r²SCAN": 0.1}, "part_of_each_relaxation_energy_from_ions_beyond_the_cell_eV": 0.2, "states": [{"charge": 1, "net_spin_μB": 1, "structure_in_HSE06": "One Hf lies on a 4-fold site of Al, with 4 N at 2.04 to 2.88 Å. A 4-fold site of N is empty, 1.72 Å from the Hf.", "relaxation_energy_eV": {"HSE06": 0.73, "DD-r²SCAN": 0.77, "HISS": 0.79, "r²SCAN": 0.72}, "phonon_energy_meV": {"HSE06": 45, "DD-r²SCAN": 46, "HISS": 46, "r²SCAN": 44}, "Huang_Rhys_factor": {"HSE06": 14.0, "DD-r²SCAN": 14.0, "HISS": 14.0, "r²SCAN": 13.0}}, {"charge": 0, "net_spin_μB": 2, "structure_in_HSE06": "One Hf lies on a 4-fold site of Al, with 4 N at 2.08 to 2.90 Å. A 4-fold site of N is empty, 1.66 Å from the Hf.", "relaxation_energy_eV": {"HSE06": 0.73, "DD-r²SCAN": 0.77, "HISS": 0.78, "r²SCAN": 0.72}, "phonon_energy_meV": {"HSE06": 45, "DD-r²SCAN": 46, "HISS": 47, "r²SCAN": 45}, "Huang_Rhys_factor": {"HSE06": 13.0, "DD-r²SCAN": 14.0, "HISS": 14.0, "r²SCAN": 13.0}}], "electron_capture": {"reaction": "Hf_Al–v_N(+1) + e⁻ → Hf_Al–v_N(0)", "centre": "attractive", "energy_released_eV": {"HSE06": 2.25, "DD-r²SCAN": 2.84, "HISS": 2.77, "r²SCAN": 2.16}, "Marcus's_barrier_eV": {"HSE06": 0.79, "DD-r²SCAN": 1.39, "HISS": 1.25, "r²SCAN": 0.72}, "emitted_light_eV": {"HSE06": 1.52, "DD-r²SCAN": 2.07, "HISS": 1.98, "r²SCAN": 1.43}, "its_width_at_0_K_eV": {"HSE06": 0.5, "DD-r²SCAN": 0.52, "HISS": 0.52, "r²SCAN": 0.5}, "absorbed_light_that_frees_the_carrier_eV": {"HSE06": 2.98, "DD-r²SCAN": 3.61, "HISS": 3.56, "r²SCAN": 2.87}, "doubts_on_the_cross_section": "In HSE06 the capture releases over three times its relaxation energy, where one vibration gives far too little, and other routes usually take over. The coupling along the line is very weak, as it is where symmetry forbids it, so other vibrations, or a band just past the edge, may carry the capture. An attractive centre often captures much faster through its hydrogen-like states.", "direct_multiphonon_cross_section_at_300_K_cm²": {"HSE06": 8.7e-22, "DD-r²SCAN": "under 1e-24", "HISS": 1.1e-24, "r²SCAN": 2.9e-21}, "in_HSE06": {"coupling_eV_per_u½Å": 0.004, "coupling_taken_at": "Hf_Al–v_N(0)", "Sommerfeld_factor_at_300_K": 11.0, "coefficient_at_300_K_cm³_per_s": 1.8e-14, "cross_section_cm²": {"150 K": 5.5e-22, "450 K": 2.5e-21}, "its_activation_energy_near_300_K_eV": 0.05}}, "hole_capture": {"reaction": "Hf_Al–v_N(0) + h⁺ → Hf_Al–v_N(+1)", "centre": "neutral", "energy_released_eV": {"HSE06": 3.35, "DD-r²SCAN": 3.81, "HISS": 3.85, "r²SCAN": 2.75}, "barrier_rests_on_an_extended_curve_in": "HSE06, DD-r²SCAN, HISS and r²SCAN", "barrier_on_the_curves_eV": {"DD-r²SCAN": "over 2.5", "HISS": "over 2.5"}, "Marcus's_barrier_eV": {"HSE06": 2.34, "DD-r²SCAN": "over 2.5", "HISS": "over 2.5", "r²SCAN": 1.44}, "emitted_light_eV": {"HSE06": 2.61, "DD-r²SCAN": 3.03, "HISS": 3.06, "r²SCAN": 2.04}, "its_width_at_0_K_eV": {"HSE06": 0.5, "DD-r²SCAN": 0.51, "HISS": 0.53, "r²SCAN": 0.47}, "absorbed_light_that_frees_the_carrier_eV": {"HSE06": 4.08, "DD-r²SCAN": 4.58, "HISS": 4.64, "r²SCAN": 3.47}, "doubts_on_the_cross_section": "In HSE06 the capture releases over three times its relaxation energy, where one vibration gives far too little, and other routes usually take over.", "direct_multiphonon_cross_section_at_300_K_cm²": {"HSE06": "under 1e-24", "DD-r²SCAN": "under 1e-24", "HISS": "under 1e-24", "r²SCAN": "under 1e-24"}, "in_HSE06": {"coupling_eV_per_u½Å": 0.0047, "coupling_taken_at": "Hf_Al–v_N(+1)", "Sommerfeld_factor_at_300_K": 1.0}}, "agreement_between_methods": {"the_level_lies": {"in the gap's upper half": "HSE06, DD-r²SCAN, HISS and r²SCAN"}, "the_lower_barrier_on_the_curves_is": {"the electron's": "HSE06, DD-r²SCAN, HISS and r²SCAN"}, "the_electron's_capture_is": {"inverted": "HSE06, DD-r²SCAN, HISS and r²SCAN"}, "the_hole's_capture_is": {"inverted": "HSE06, DD-r²SCAN, HISS and r²SCAN"}, "range_of_λ_among_the_hybrids_as_percent_of_its_mean": 7}, "atoms_in_HSE06": {"orbital_that_takes_the_carrier": "By Löwdin's projections at x = 0.5 and one k-point, which can make like atoms differ, it has 40% on Hf1 (mostly d), 13% on Al3 (mostly p) and 6% on Al2 (mostly p), and 3% on the half of the atoms that is furthest from the defect.", "bonds_and_near_distances_that_change_most_Å_from_+1_to_0": ["Al2–Al1 3.253 → 3.105", "Al3–Hf1 2.975 → 2.842", "Al2–Hf1 3.015 → 2.917", "N1–Hf1 2.039 → 2.117", "Al6–N4 1.981 → 1.926", "Al4–N8 1.875 → 1.915", "N6–Al2 1.877 → 1.912", "N7–Al1 1.879 → 1.912", "N5–Al5 1.906 → 1.873"], "shortest_distances_between_a_vacancy's_neighbours_Å": ["Al–Hf 2.98 → 2.84 (3.07 in the perfect crystal)", "Al–Hf 3.01 → 2.91 (3.11 in the perfect crystal)", "Al–Hf 3.02 → 2.92 (3.11 in the perfect crystal)", "Al–Al 3.08 → 3.07 (3.07 in the perfect crystal)", "Al–Al 3.10 → 3.07 (3.07 in the perfect crystal)", "Al–Al 3.25 → 3.10 (3.11 in the perfect crystal)"], "columns": "atom | place at x = 0, in Å from the defect's middle | move to x = 1, in Å | moments at x = 0 and 1, in μB | Bader charges likewise", "nearest_atoms": ["Hf1 | 0.71 0.41 0.24 | -0.04 -0.02 -0.06 | 0.36 0.72 | 1.75 1.67", "Al2 | -0.67 -2.27 0.30 | -0.01 0.08 0.05 | 0.12 0.18 | 1.86 1.79", "Al3 | -0.77 -0.45 -2.19 | 0.04 0.03 0.04 | 0.04 0.18 | 2.19 1.82", "N1 | 0.83 0.48 2.28 | 0.01 0.00 0.02 | 0.00 0.03 | -2.27 -2.34", "N2 | 0.84 2.39 -0.28 | -0.01 0.02 0.00 | 0.02 0.03 | -2.29 -2.31", "N3 | 2.49 -0.47 -0.28 | 0.01 -0.02 -0.01 | 0.02 0.03 | -2.29 -2.31", "N4 | 0.82 0.47 -2.63 | 0.05 0.03 -0.07 | 0.01 0.06 | -2.47 -2.49", "N5 | -0.70 -2.20 2.21 | -0.01 -0.04 0.06 | 0.01 0.05 | -2.48 -2.50", "Al4 | -0.75 -0.43 2.87 | 0.01 0.00 -0.05 | 0.01 0.06 | 2.48 2.48", "N6 | 0.88 -3.16 -0.26 | -0.02 0.02 0.02 | 0.05 0.05 | -2.50 -2.50", "N7 | -2.30 2.34 -0.26 | 0.01 -0.02 0.02 | 0.05 0.05 | -2.50 -2.50", "Al5 | -2.27 -3.10 2.83 | 0.00 -0.01 0.02 | 0.00 0.01 | 2.48 2.48", "Al6 | 0.84 0.48 -4.61 | 0.01 0.01 -0.01 | 0.00 0.01 | 2.48 2.48", "N8 | -0.72 -0.42 4.74 | 0.00 0.00 -0.01 | 0.00 0.00 | -2.48 -2.48"]}, "curves_in_HSE06": {"columns": "x | Q in u½Å | the cell's energy in eV above its own minimum, of Hf_Al–v_N(+1) | of Hf_Al–v_N(0). Brackets mark a point that the curve leaves out, as one charge's electrons are changing their state there or before it, and a dash one that wasn't obtained.", "points": ["-2.23 | -3.33 | 2.597 | (4.939)", "-1.63 | -2.43 | 1.398 | 3.436", "-1.06 | -1.59 | 0.598 | 2.171", "-0.51 | -0.76 | 0.139 | 1.188", "0.00 | 0.00 | 0.000 | 0.529", "0.25 | 0.37 | 0.033 | 0.299", "0.50 | 0.75 | 0.133 | 0.134", "0.75 | 1.12 | 0.299 | 0.034", "1.00 | 1.49 | 0.533 | 0.000", "1.51 | 2.26 | (1.007) | 0.143", "2.04 | 3.05 | – | 0.605", "2.58 | 3.85 | – | 1.404", "3.14 | 4.69 | – | 2.604"]}, "host_crystal": {"primitive_cell_Å": ["3.1071 0.0000 0.0000", "-1.5536 2.6908 0.0000", "0.0000 0.0000 4.9789"], "supercell_matrix": [[-4, 0, 0], [1, -2, 2], [2, 5, 0]], "nearest_image_Å": 12.4, "means_over_directions_in_r²SCAN": {"optical_permittivity": 4.24, "static_permittivity": 8.23, "mean_longitudinal_optical_phonon_meV": 113}, "masses_of_one_band_and_valley_in_HSE06": {"electron": {"density_of_states": 0.3, "harmonic_mean": 0.3}, "hole": {"density_of_states": 1.6, "harmonic_mean": 0.64}}}, "run_times": ["HSE06 relaxation and search for lower electronic states in our DFT code, 3 runs (159 atoms): 17 to 28 s each on one H100.", "HSE06 in our DFT code: both charges' relaxations, the points of both curves, and the searches for lower electronic states (159 atoms): 181 s on one H100.", "HSE06 relaxation of the perfect supercell, and band edges in the primitive cell, in our DFT code (160 atoms): 16 s on one H200.", "HSE06 electron–phonon couplings with the band edges in our DFT code (159 atoms): 104 s on one H100.", "DD-r²SCAN in our DFT code: both charges' relaxations, the points of both curves, and the searches for lower electronic states (159 atoms): 180 s on one H100.", "DD-r²SCAN relaxation of the perfect supercell, and band edges in the primitive cell, in our DFT code (160 atoms): 17 s on one H200.", "HISS in our DFT code: both charges' relaxations, the points of both curves, and the searches for lower electronic states (159 atoms): 181 s on one H100.", "HISS relaxation of the perfect supercell, and band edges in the primitive cell, in our DFT code (160 atoms): 34 s on one H200.", "r²SCAN in our DFT code: both charges' relaxations, the points of both curves, and the searches for lower electronic states (159 atoms): 606 s on 32 vCPUs (AMD EPYC 9755).", "r²SCAN relaxation of the perfect supercell, and band edges in the primitive cell, in our DFT code (160 atoms): 12 s on one H200."]}